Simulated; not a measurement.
{"series": "Core levels after adsorption of compounds of Hf on bare monoclinic ZrO₂(-111)", "what_changes": "the ligands", "about": "These values are gathered from the members' own records, and the series may have further members that aren't given here. A pair of members is compared in the methods that have both. The methods disagree on it if two put it in opposite orders, each by more than any stated margin, and it's otherwise too close to tell if one is within that margin. Signs are counted likewise. A percentage is null where the mean size is within the margin. Agreement between methods doesn't show that they're right.", "quantities": [{"quantity": "Hf 4f7/2 binding energy from the clean face's vacuum level, in eV", "methods_and_checks": ["Plane-wave PAW DFT in VASP 6.6.1, as the difference of total energies with and without a core hole, corrected on a surface for the hole's periodic images. Each functional takes the same structure, which r²SCAN+rVV10 in our DFT code relaxed, mostly from a learned potential's proposal. Each element's binding energies are tied to one measured line, so the functionals' agreement on their size shows little, and it's their changes between members that test them. The runs have a frozen core, and on our test molecules r²SCAN's 2p shifts of Al, Si, P and S were on average 6 to 7% larger than all-electron PySCF's, by up to 0.6 eV, and some metals' were off by as large a share or more. A small shift whose initial- and final-state parts nearly cancel can be off by a larger one. A member with unlike atoms of an element gives the sort that its note names. Unless the quantity names an element, that atom can be of another element from one member to the next, as the one that binds comes first. Outside metals each face has its own zero, its vacuum level, so a change of binding energy between faces includes that of their potentials, and spectra wouldn't show it as it stands. Members can differ in their site and coverage, and their own records have the known errors."], "members": [{"member": "HfCl4", "note": "4f7/2 of Hf in HfCl4, bonded to 4 Cl, and to 2 O of the surface; its own record has a doubt; its sort is unchecked against measurements", "r²SCAN": 22.1, "HSE06": 22.14, "PBEsol": 21.7}, {"member": "HfI4", "note": "4f7/2 of Hf in HfI4, bonded to 4 I, and to 2 O of the surface; its sort is unchecked against measurements", "r²SCAN": 21.66, "HSE06": 21.71, "PBEsol": 21.32}, {"member": "Hf(NMe2)4", "note": "4f7/2 of Hf in Hf(NMe2)4, bonded to 4 N, and to 2 O of the surface; its sort is unchecked against measurements", "r²SCAN": 20.44, "HSE06": 20.4, "PBEsol": 20.14}, {"member": "HfCp(NMe2)3", "note": "4f7/2 of Hf in HfCp(NMe2)3, bonded to 3 N and 5 C, and to 2 O of the surface; its sort is unchecked against measurements", "r²SCAN": 21.11, "HSE06": 21.06, "PBEsol": 20.8}, {"member": "Hf(NEtMe)4", "note": "4f7/2 of Hf in Hf(NEtMe)4, bonded to 4 N, and to 2 O of the surface; its sort is unchecked against measurements", "r²SCAN": 20.49, "HSE06": 20.46, "PBEsol": 20.19}], "agreement": {"margin": 0.1, "all methods": {"on_each_member's_sign": {"agree": 5, "disagree": 0}, "on_each_pair's_order": {"agree": 9, "disagree": 0, "too_close_to_tell": 1}}, "HSE06 against r²SCAN": {"on_each_member's_sign": {"agree": 5, "disagree": 0}, "on_each_pair's_order": {"agree": 9, "disagree": 0, "too_close_to_tell": 1}, "mean_difference": -0.006, "mean_absolute_difference_as_percent_of_the_mean_size": 0.2, "mean_absolute_difference_in_changes_between_members_as_percent_of_their_mean_size": 6.2}, "PBEsol against r²SCAN": {"on_each_member's_sign": {"agree": 5, "disagree": 0}, "on_each_pair's_order": {"agree": 9, "disagree": 0, "too_close_to_tell": 1}, "mean_difference": -0.33, "mean_absolute_difference_as_percent_of_the_mean_size": 1.6, "mean_absolute_difference_in_changes_between_members_as_percent_of_their_mean_size": 5.3}}}, {"quantity": "shift of the named atom's line from the free molecule's, in eV", "methods_and_checks": ["Plane-wave PAW DFT in VASP 6.6.1, as the difference of total energies with and without a core hole, corrected on a surface for the hole's periodic images. Each functional takes the same structure, which r²SCAN+rVV10 in our DFT code relaxed, mostly from a learned potential's proposal. Each element's binding energies are tied to one measured line, so the functionals' agreement on their size shows little, and it's their changes between members that test them. The runs have a frozen core, and on our test molecules r²SCAN's 2p shifts of Al, Si, P and S were on average 6 to 7% larger than all-electron PySCF's, by up to 0.6 eV, and some metals' were off by as large a share or more. A small shift whose initial- and final-state parts nearly cancel can be off by a larger one. A member with unlike atoms of an element gives the sort that its note names. Unless the quantity names an element, that atom can be of another element from one member to the next, as the one that binds comes first. Outside metals each face has its own zero, its vacuum level, so a change of binding energy between faces includes that of their potentials, and spectra wouldn't show it as it stands. Members can differ in their site and coverage, and their own records have the known errors."], "members": [{"member": "HfCl4", "note": "4f7/2 of Hf in HfCl4, bonded to 4 Cl, and to 2 O of the surface; counted from free HfCl4's Hf bonded to 4 Cl; its own record has a doubt; its sort is unchecked against measurements", "r²SCAN": -2.17, "HSE06": -2.13, "PBEsol": -2.18}, {"member": "HfI4", "note": "4f7/2 of Hf in HfI4, bonded to 4 I, and to 2 O of the surface; counted from free HfI4's Hf bonded to 4 I; its sort is unchecked against measurements", "r²SCAN": -1.64, "HSE06": -1.63, "PBEsol": -1.64}, {"member": "Hf(NMe2)4", "note": "4f7/2 of Hf in Hf(NMe2)4, bonded to 4 N, and to 2 O of the surface; counted from free Hf(NMe2)4's Hf bonded to 4 N; its sort is unchecked against measurements", "r²SCAN": 0.24, "HSE06": 0.21, "PBEsol": 0.23}, {"member": "HfCp(NMe2)3", "note": "4f7/2 of Hf in HfCp(NMe2)3, bonded to 3 N and 5 C, and to 2 O of the surface; counted from free HfCp(NMe2)3's Hf bonded to 3 N and 5 C; its sort is unchecked against measurements", "r²SCAN": 0.66, "HSE06": 0.67, "PBEsol": 0.63}, {"member": "Hf(NEtMe)4", "note": "4f7/2 of Hf in Hf(NEtMe)4, bonded to 4 N, and to 2 O of the surface; counted from free Hf(NEtMe)4's Hf bonded to 4 N; its sort is unchecked against measurements", "r²SCAN": 0.35, "HSE06": 0.33, "PBEsol": 0.32}], "agreement": {"margin": 0.1, "all methods": {"on_each_member's_sign": {"agree": 5, "disagree": 0}, "on_each_pair's_order": {"agree": 9, "disagree": 0, "too_close_to_tell": 1}}, "HSE06 against r²SCAN": {"on_each_member's_sign": {"agree": 5, "disagree": 0}, "on_each_pair's_order": {"agree": 10, "disagree": 0}, "mean_difference": 0.002, "mean_absolute_difference_as_percent_of_the_mean_size": 2.2, "mean_absolute_difference_in_changes_between_members_as_percent_of_their_mean_size": 2.2}, "PBEsol against r²SCAN": {"on_each_member's_sign": {"agree": 5, "disagree": 0}, "on_each_pair's_order": {"agree": 9, "disagree": 0, "too_close_to_tell": 1}, "mean_difference": -0.016, "mean_absolute_difference_as_percent_of_the_mean_size": 1.6, "mean_absolute_difference_in_changes_between_members_as_percent_of_their_mean_size": 1.0}}}, {"quantity": "shift from the substrate's own line, of a surface atom that the species has changed, in eV", "methods_and_checks": ["Plane-wave PAW DFT in VASP 6.6.1, as the difference of total energies with and without a core hole, corrected on a surface for the hole's periodic images. Each functional takes the same structure, which r²SCAN+rVV10 in our DFT code relaxed, mostly from a learned potential's proposal. Each element's binding energies are tied to one measured line, so the functionals' agreement on their size shows little, and it's their changes between members that test them. The runs have a frozen core, and on our test molecules r²SCAN's 2p shifts of Al, Si, P and S were on average 6 to 7% larger than all-electron PySCF's, by up to 0.6 eV, and some metals' were off by as large a share or more. A small shift whose initial- and final-state parts nearly cancel can be off by a larger one. A member with unlike atoms of an element gives the sort that its note names. Unless the quantity names an element, that atom can be of another element from one member to the next, as the one that binds comes first. Outside metals each face has its own zero, its vacuum level, so a change of binding energy between faces includes that of their potentials, and spectra wouldn't show it as it stands. Members can differ in their site and coverage, and their own records have the known errors."], "members": [{"member": "HfCl4", "note": "3d5/2 of surface Zr bonded to 6 O, and to Cl of the species; its own record has a doubt; its sort is unchecked against measurements", "r²SCAN": 0.0, "HSE06": 0.01, "PBEsol": -0.02}, {"member": "HfI4", "note": "3d5/2 of surface Zr bonded to 6 O, and to I of the species; its sort is unchecked against measurements", "r²SCAN": -0.21, "HSE06": -0.2, "PBEsol": -0.22}, {"member": "Hf(NMe2)4", "note": "3d5/2 of surface Zr bonded to 6 O, and to N of the species; its sort is unchecked against measurements", "r²SCAN": -0.29, "HSE06": -0.28, "PBEsol": -0.29}, {"member": "HfCp(NMe2)3", "note": "3d5/2 of surface Zr bonded to 6 O, and to N of the species; its sort is unchecked against measurements", "r²SCAN": -0.3, "HSE06": -0.31, "PBEsol": -0.29}, {"member": "Hf(NEtMe)4", "note": "3d5/2 of surface Zr bonded to 6 O, and to N of the species; its sort is unchecked against measurements", "r²SCAN": -0.3, "HSE06": -0.3, "PBEsol": -0.31}], "agreement": {"margin": 0.1, "all methods": {"on_each_member's_sign": {"agree": 4, "disagree": 0, "too_close_to_tell": 1}, "on_each_pair's_order": {"agree": 4, "disagree": 0, "too_close_to_tell": 6}}, "HSE06 against r²SCAN": {"on_each_member's_sign": {"agree": 4, "disagree": 0, "too_close_to_tell": 1}, "on_each_pair's_order": {"agree": 4, "disagree": 0, "too_close_to_tell": 6}, "mean_difference": 0.004, "mean_absolute_difference_as_percent_of_the_mean_size": 3.6, "mean_absolute_difference_in_changes_between_members_as_percent_of_their_mean_size": 7.2}, "PBEsol against r²SCAN": {"on_each_member's_sign": {"agree": 4, "disagree": 0, "too_close_to_tell": 1}, "on_each_pair's_order": {"agree": 4, "disagree": 0, "too_close_to_tell": 6}, "mean_difference": -0.006, "mean_absolute_difference_as_percent_of_the_mean_size": 4.5, "mean_absolute_difference_in_changes_between_members_as_percent_of_their_mean_size": 10.1}}}, {"quantity": "N 1s binding energy from the clean face's vacuum level, in eV", "methods_and_checks": ["Plane-wave PAW DFT in VASP 6.6.1, as the difference of total energies with and without a core hole, corrected on a surface for the hole's periodic images. Each functional takes the same structure, which r²SCAN+rVV10 in our DFT code relaxed, mostly from a learned potential's proposal. Each element's binding energies are tied to one measured line, so the functionals' agreement on their size shows little, and it's their changes between members that test them. The runs have a frozen core, and on our test molecules r²SCAN's 2p shifts of Al, Si, P and S were on average 6 to 7% larger than all-electron PySCF's, by up to 0.6 eV, and some metals' were off by as large a share or more. A small shift whose initial- and final-state parts nearly cancel can be off by a larger one. A member with unlike atoms of an element gives the sort that its note names. Unless the quantity names an element, that atom can be of another element from one member to the next, as the one that binds comes first. Outside metals each face has its own zero, its vacuum level, so a change of binding energy between faces includes that of their potentials, and spectra wouldn't show it as it stands. Members can differ in their site and coverage, and their own records have the known errors."], "members": [{"member": "Hf(NMe2)4", "note": "1s of N in Hf(NMe2)4, bonded to 2 C and Hf, and to Zr of the surface; its sort is unchecked against measurements", "r²SCAN": 402.65, "HSE06": 402.73, "PBEsol": 402.83}, {"member": "HfCp(NMe2)3", "note": "1s of N in HfCp(NMe2)3, bonded to 2 C and Hf, and to Zr of the surface; its sort is unchecked against measurements", "r²SCAN": 402.79, "HSE06": 402.87, "PBEsol": 402.98}, {"member": "Hf(NEtMe)4", "note": "1s of N in Hf(NEtMe)4, bonded to 2 C and Hf, and to Zr of the surface; its sort is unchecked against measurements", "r²SCAN": 402.51, "HSE06": 402.59, "PBEsol": 402.7}], "agreement": {"margin": 0.1, "all methods": {"on_each_member's_sign": {"agree": 3, "disagree": 0}, "on_each_pair's_order": {"agree": 3, "disagree": 0}}, "HSE06 against r²SCAN": {"on_each_member's_sign": {"agree": 3, "disagree": 0}, "on_each_pair's_order": {"agree": 3, "disagree": 0}, "mean_difference": 0.08, "mean_absolute_difference_as_percent_of_the_mean_size": 0.0, "mean_absolute_difference_in_changes_between_members_as_percent_of_their_mean_size": 0.0}, "PBEsol against r²SCAN": {"on_each_member's_sign": {"agree": 3, "disagree": 0}, "on_each_pair's_order": {"agree": 3, "disagree": 0}, "mean_difference": 0.187, "mean_absolute_difference_as_percent_of_the_mean_size": 0.0, "mean_absolute_difference_in_changes_between_members_as_percent_of_their_mean_size": 3.6}}}, {"quantity": "C 1s binding energy from the clean face's vacuum level, in eV", "methods_and_checks": ["Plane-wave PAW DFT in VASP 6.6.1, as the difference of total energies with and without a core hole, corrected on a surface for the hole's periodic images. Each functional takes the same structure, which r²SCAN+rVV10 in our DFT code relaxed, mostly from a learned potential's proposal. Each element's binding energies are tied to one measured line, so the functionals' agreement on their size shows little, and it's their changes between members that test them. The runs have a frozen core, and on our test molecules r²SCAN's 2p shifts of Al, Si, P and S were on average 6 to 7% larger than all-electron PySCF's, by up to 0.6 eV, and some metals' were off by as large a share or more. A small shift whose initial- and final-state parts nearly cancel can be off by a larger one. A member with unlike atoms of an element gives the sort that its note names. Unless the quantity names an element, that atom can be of another element from one member to the next, as the one that binds comes first. Outside metals each face has its own zero, its vacuum level, so a change of binding energy between faces includes that of their potentials, and spectra wouldn't show it as it stands. Members can differ in their site and coverage, and their own records have the known errors."], "members": [{"member": "Hf(NMe2)4", "note": "1s of C in Hf(NMe2)4, bonded to 3 H and N; the mean of 7 at 290.35 and 1 at 290.67 in r²SCAN; its sort is unchecked against measurements", "r²SCAN": 290.39, "HSE06": 290.39, "PBEsol": 290.4}, {"member": "HfCp(NMe2)3", "note": "1s of C in HfCp(NMe2)3, bonded to 3 H and N, and to Zr of the surface; its sort is unchecked against measurements", "r²SCAN": 290.72, "HSE06": 290.79, "PBEsol": 290.66}, {"member": "Hf(NEtMe)4", "note": "1s of C in Hf(NEtMe)4, bonded to 2 H, N and C, and to Zr of the surface; its sort is unchecked against measurements", "r²SCAN": 290.72, "HSE06": 290.79, "PBEsol": 290.68}], "agreement": {"margin": 0.1, "all methods": {"on_each_member's_sign": {"agree": 3, "disagree": 0}, "on_each_pair's_order": {"agree": 2, "disagree": 0, "too_close_to_tell": 1}}, "HSE06 against r²SCAN": {"on_each_member's_sign": {"agree": 3, "disagree": 0}, "on_each_pair's_order": {"agree": 2, "disagree": 0, "too_close_to_tell": 1}, "mean_difference": 0.0467, "mean_absolute_difference_as_percent_of_the_mean_size": 0.0, "mean_absolute_difference_in_changes_between_members_as_percent_of_their_mean_size": 21.2}, "PBEsol against r²SCAN": {"on_each_member's_sign": {"agree": 3, "disagree": 0}, "on_each_pair's_order": {"agree": 2, "disagree": 0, "too_close_to_tell": 1}, "mean_difference": -0.03, "mean_absolute_difference_as_percent_of_the_mean_size": 0.0, "mean_absolute_difference_in_changes_between_members_as_percent_of_their_mean_size": 21.2}}}]}